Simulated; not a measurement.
{"material": "amorphous La₀.₉Ti₀.₁O₁.₅₅ on GaN", "family": "amorphous insulators on GaN and silicon carbide", "design": {"channel": "GaN", "host": "La", "guest": "Ti", "share": 0.1, "nitrogen": 0}, "what": "one periodic stack of amorphous La₀.₉Ti₀.₁O₁.₅₅ and GaN(0001), with two interfaces", "formula": "Ga120La34Ti4H18N120O68", "method": "Quenched from the melt with the learned potential PET-MAD, and partly relaxed in r²SCAN with the channel's inner planes held. The barriers use this stack's line-up, HSE06 edges for the channel, and dielectric-dependent PBE0 edges for the vibrating glass. The channel is two mirrored halves, whose backs are capped with hydrogen and face each other across a gap.", "check_against_measurements": {"summary": "Barriers for holes were compared with 18 photoemission values from three groups, mostly of simple oxides on GaN. A change of insulator within one group's values was 0.63 eV off, against 1.03 eV for predicting no change, but among the metal oxides alone it was hardly better than predicting no change. Barriers for electrons failed the same check (1.6 eV off, no better than no change), and oxynitrides, the interface's own dipole and the other properties are unchecked.", "properties": {"barrier for holes": {"bar": "missed, with an error in a change of 0.63 eV, where 0.5 was allowed and predicting no change gives 1.03", "least_change_taken_as_resolved": "0.65 eV"}}, "failed": {"barrier for electrons": "an error in a change of 1.63 eV, against a bar of 0.50 and 1.60 for predicting no change"}}, "known_limit": "Against 12 measured cases on GaN and SiC, ten of this method's conduction edges were within about 0.8 eV, as often high as low. MgO's was about 3 eV too low, and that of an oxide of Al and Ti 1.5 eV too high. So a change in the barrier for electrons between insulators was no better than predicting none.", "caveats": ["By our own rule, a cell is partly crystallised if its cations' strongest Bragg peak is over half a perfect crystal's. Glassy ones have 0.15 to 0.4 of it, and some lie between.", "The hybrid's gaps of these glasses can miss those of real films by about 2 eV either way. Silica's is 9.9 eV against a measured 8.9 (Afanas'ev and Stesmans, 2000), and MgO's barriers on GaN are 2.3 eV for holes and 0.1 for electrons, against a measured 1.2 and 2.8 (Supardan and colleagues, 2019)."], "against_photoemission": "This very pair wasn't compared. In the check's La₂O₃ on GaN, the barrier for holes is 0.97 eV below one group's measured value. This design may miss by another amount.", "quench_ps": 13.8, "partly_crystallised": false, "strongest_bragg_peak_of_the_cations": 0.391, "barriers_ev": {"electrons": 1.561, "holes": 0.395}, "r2scan_gap_at_one_k_point_ev": 1.923, "largest_force_left_ev_angstrom": 0.368, "structure_from_learned_potential": {"lattice_angstrom": [[9.567, 5.524, 0.0], [-9.567, 5.524, 0.0], [0.0, 0.0, 47.59]], "sites_fractional": [["Ga", 0.0054, 0.4994, 0.5913], ["Ga", 0.1621, 0.8309, 0.59], ["Ga", 0.995, 0.9998, 0.5873], ["Ga", 0.1695, 0.3273, 0.5906], ["Ga", 0.3352, 0.6616, 0.5899], ["Ga", 0.3315, 0.1604, 0.5908], ["Ga", 0.5002, 0.4949, 0.5797], ["Ga", 0.6575, 0.8158, 0.5894], ["Ga", 0.4974, 0.9941, 0.592], ["Ga", 0.6683, 0.3369, 0.5934], ["Ga", 0.8353, 0.6647, 0.5797], ["Ga", 0.8283, 0.1618, 0.5916], ["N", 0.1686, 0.6656, 0.5768], ["N", 0.3313, 0.9949, 0.5766], ["N", 0.1678, 0.1634, 0.5756], ["N", 0.3329, 0.4955, 0.575], ["N", 0.4987, 0.8292, 0.5764], ["N", 0.5, 0.3274, 0.5762], ["N", 0.6672, 0.66, 0.5724], ["N", 0.822, 0.992, 0.5762], ["N", 0.6634, 0.1676, 0.5783], ["N", 0.8362, 0.4967, 0.5765], ["N", 0.9993, 0.8337, 0.5745], ["N", 0.0009, 0.3293, 0.5778], ["Ga", 0.1668, 0.6667, 0.5355], ["Ga", 0.3337, 0.9992, 0.5357], ["Ga", 0.1679, 0.1672, 0.5349], ["Ga", 0.3304, 0.4996, 0.5337], ["Ga", 0.4996, 0.8337, 0.5354], ["Ga", 0.5001, 0.3291, 0.5343], ["Ga", 0.6668, 0.6683, 0.5317], ["Ga", 0.8314, 0.9997, 0.5352], ["Ga", 0.666, 0.166, 0.5365], ["Ga", 0.8336, 0.496, 0.5344], ["Ga", 0.003, 0.8361, 0.5334], ["Ga", 0.9998, 0.3322, 0.536], ["N", 0.0, 0.5, 0.5215], ["N", 0.1667, 0.8333, 0.5215], ["N", 0.0, 0.0, 0.5215], ["N", 0.1667, 0.3333, 0.5215], ["N", 0.3333, 0.6667, 0.5215], ["N", 0.3333, 0.1667, 0.5215], ["N", 0.5, 0.5, 0.5215], ["N", 0.6667, 0.8333, 0.5215], ["N", 0.5, 0.0, 0.5215], ["N", 0.6667, 0.3333, 0.5215], ["N", 0.8333, 0.6667, 0.5215], ["N", 0.8333, 0.1667, 0.5215], ["Ga", 0.0, 0.5, 0.4804], ["Ga", 0.1667, 0.8333, 0.4804], ["Ga", 0.0, 0.0, 0.4804], ["Ga", 0.1667, 0.3333, 0.4804], ["Ga", 0.3333, 0.6667, 0.4804], ["Ga", 0.3333, 0.1667, 0.4804], ["Ga", 0.5, 0.5, 0.4804], ["Ga", 0.6667, 0.8333, 0.4804], ["Ga", 0.5, 0.0, 0.4804], ["Ga", 0.6667, 0.3333, 0.4804], ["Ga", 0.8333, 0.6667, 0.4804], ["Ga", 0.8333, 0.1667, 0.4804], ["N", 0.1667, 0.6667, 0.467], ["N", 0.3333, 1.0, 0.467], ["N", 0.1667, 0.1667, 0.467], ["N", 0.3333, 0.5, 0.467], ["N", 0.5, 0.8333, 0.467], ["N", 0.5, 0.3333, 0.467], ["N", 0.6667, 0.6667, 0.467], ["N", 0.8333, 1.0, 0.467], ["N", 0.6667, 0.1667, 0.467], ["N", 0.8333, 0.5, 0.467], ["N", 0.0, 0.8333, 0.467], ["N", 1.0, 0.3333, 0.467], ["Ga", 0.1667, 0.6667, 0.4259], ["Ga", 0.3333, 1.0, 0.4259], ["Ga", 0.1667, 0.1667, 0.4259], ["Ga", 0.3333, 0.5, 0.4259], ["Ga", 0.5, 0.8333, 0.4259], ["Ga", 0.5, 0.3333, 0.4259], ["Ga", 0.6667, 0.6667, 0.4259], ["Ga", 0.8333, 1.0, 0.4259], ["Ga", 0.6667, 0.1667, 0.4259], ["Ga", 0.8333, 0.5, 0.4259], ["Ga", 0.0, 0.8333, 0.4259], ["Ga", 1.0, 0.3333, 0.4259], ["N", 0.0, 0.5, 0.4124], ["N", 0.1667, 0.8333, 0.4124], ["N", 0.0, 0.0, 0.4124], ["N", 0.1667, 0.3333, 0.4124], ["N", 0.3333, 0.6667, 0.4124], ["N", 0.3333, 0.1667, 0.4124], ["N", 0.5, 0.5, 0.4124], ["N", 0.6667, 0.8333, 0.4124], ["N", 0.5, 0.0, 0.4124], ["N", 0.6667, 0.3333, 0.4124], ["N", 0.8333, 0.6667, 0.4124], ["N", 0.8333, 0.1667, 0.4124], ["Ga", 0.0, 0.5, 0.3713], ["Ga", 0.1667, 0.8333, 0.3713], ["Ga", 0.0, 0.0, 0.3713], ["Ga", 0.1667, 0.3333, 0.3713], ["Ga", 0.3333, 0.6667, 0.3713], ["Ga", 0.3333, 0.1667, 0.3713], ["Ga", 0.5, 0.5, 0.3713], ["Ga", 0.6667, 0.8333, 0.3713], ["Ga", 0.5, 0.0, 0.3713], ["Ga", 0.6667, 0.3333, 0.3713], ["Ga", 0.8333, 0.6667, 0.3713], ["Ga", 0.8333, 0.1667, 0.3713], ["N", 0.1667, 0.6667, 0.3578], ["N", 0.3333, 1.0, 0.3578], ["N", 0.1667, 0.1667, 0.3578], ["N", 0.3333, 0.5, 0.3578], ["N", 0.5, 0.8333, 0.3578], ["N", 0.5, 0.3333, 0.3578], ["N", 0.6667, 0.6667, 0.3578], ["N", 0.8333, 1.0, 0.3578], ["N", 0.6667, 0.1667, 0.3578], ["N", 0.8333, 0.5, 0.3578], ["N", 0.0, 0.8333, 0.3578], ["N", 1.0, 0.3333, 0.3578], ["H", 0.3333, 1.0, 0.3364], ["H", 0.1667, 0.1667, 0.3364], ["H", 0.3333, 0.5, 0.3364], ["H", 0.5, 0.8333, 0.3364], ["H", 0.6667, 0.6667, 0.3364], ["H", 0.6667, 0.1667, 0.3364], ["H", 0.8333, 0.5, 0.3364], ["H", 0.0, 0.8333, 0.3364], ["H", 1.0, 0.3333, 0.3364], ["Ga", 0.0032, 0.5014, 0.9969], ["Ga", 0.1659, 0.8334, 0.9961], ["Ga", 0.0088, 0.0007, 0.9981], ["Ga", 0.1636, 0.3334, 0.9997], ["Ga", 0.3438, 0.6836, 0.0002], ["Ga", 0.3317, 0.1683, 0.009], ["Ga", 0.4933, 0.5048, 0.9987], ["Ga", 0.6738, 0.8367, 0.9993], ["Ga", 0.5021, 0.0149, 0.9999], ["Ga", 0.6688, 0.337, 0.0095], ["Ga", 0.8272, 0.6617, 0.9982], ["Ga", 0.8366, 0.1662, 0.9993], ["N", 0.1678, 0.6703, 0.012], ["N", 0.3295, 0.9992, 0.0137], ["N", 0.1673, 0.1707, 0.0148], ["N", 0.3288, 0.5055, 0.0133], ["N", 0.5109, 0.8497, 0.0132], ["N", 0.5001, 0.3379, 0.0137], ["N", 0.6641, 0.6651, 0.0132], ["N", 0.842, 0.0022, 0.0128], ["N", 0.6712, 0.1709, 0.0148], ["N", 0.8379, 0.5025, 0.0136], ["N", 0.9977, 0.8286, 0.0117], ["N", 0.9981, 0.3352, 0.0132], ["Ga", 0.1667, 0.667, 0.0534], ["Ga", 0.3322, 0.9964, 0.0554], ["Ga", 0.1634, 0.1669, 0.0558], ["Ga", 0.3321, 0.5008, 0.0542], ["Ga", 0.5019, 0.8349, 0.0543], ["Ga", 0.4999, 0.336, 0.0566], ["Ga", 0.6669, 0.667, 0.0541], ["Ga", 0.8346, 1.0, 0.0539], ["Ga", 0.6677, 0.1644, 0.0559], ["Ga", 0.838, 0.5039, 0.0553], ["Ga", 0.0001, 0.8329, 0.0533], ["Ga", 0.9995, 0.3341, 0.054], ["N", 0.0, 0.5, 0.068], ["N", 0.1667, 0.8333, 0.068], ["N", 0.0, 0.0, 0.068], ["N", 0.1667, 0.3333, 0.068], ["N", 0.3333, 0.6667, 0.068], ["N", 0.3333, 0.1667, 0.068], ["N", 0.5, 0.5, 0.068], ["N", 0.6667, 0.8333, 0.068], ["N", 0.5, 0.0, 0.068], ["N", 0.6667, 0.3333, 0.068], ["N", 0.8333, 0.6667, 0.068], ["N", 0.8333, 0.1667, 0.068], ["Ga", 0.0, 0.5, 0.1091], ["Ga", 0.1667, 0.8333, 0.1091], ["Ga", 0.0, 0.0, 0.1091], ["Ga", 0.1667, 0.3333, 0.1091], ["Ga", 0.3333, 0.6667, 0.1091], ["Ga", 0.3333, 0.1667, 0.1091], ["Ga", 0.5, 0.5, 0.1091], ["Ga", 0.6667, 0.8333, 0.1091], ["Ga", 0.5, 0.0, 0.1091], ["Ga", 0.6667, 0.3333, 0.1091], ["Ga", 0.8333, 0.6667, 0.1091], ["Ga", 0.8333, 0.1667, 0.1091], ["N", 0.1667, 0.6667, 0.1226], ["N", 0.3333, 1.0, 0.1226], ["N", 0.1667, 0.1667, 0.1226], ["N", 0.3333, 0.5, 0.1226], ["N", 0.5, 0.8333, 0.1226], ["N", 0.5, 0.3333, 0.1226], ["N", 0.6667, 0.6667, 0.1226], ["N", 0.8333, 1.0, 0.1226], ["N", 0.6667, 0.1667, 0.1226], ["N", 0.8333, 0.5, 0.1226], ["N", 0.0, 0.8333, 0.1226], ["N", 1.0, 0.3333, 0.1226], ["Ga", 0.1667, 0.6667, 0.1637], ["Ga", 0.3333, 1.0, 0.1637], ["Ga", 0.1667, 0.1667, 0.1637], ["Ga", 0.3333, 0.5, 0.1637], ["Ga", 0.5, 0.8333, 0.1637], ["Ga", 0.5, 0.3333, 0.1637], ["Ga", 0.6667, 0.6667, 0.1637], ["Ga", 0.8333, 1.0, 0.1637], ["Ga", 0.6667, 0.1667, 0.1637], ["Ga", 0.8333, 0.5, 0.1637], ["Ga", 0.0, 0.8333, 0.1637], ["Ga", 1.0, 0.3333, 0.1637], ["N", 0.0, 0.5, 0.1772], ["N", 0.1667, 0.8333, 0.1772], ["N", 0.0, 0.0, 0.1772], ["N", 0.1667, 0.3333, 0.1772], ["N", 0.3333, 0.6667, 0.1772], ["N", 0.3333, 0.1667, 0.1772], ["N", 0.5, 0.5, 0.1772], ["N", 0.6667, 0.8333, 0.1772], ["N", 0.5, 0.0, 0.1772], ["N", 0.6667, 0.3333, 0.1772], ["N", 0.8333, 0.6667, 0.1772], ["N", 0.8333, 0.1667, 0.1772], ["Ga", 0.0, 0.5, 0.2183], ["Ga", 0.1667, 0.8333, 0.2183], ["Ga", 0.0, 0.0, 0.2183], ["Ga", 0.1667, 0.3333, 0.2183], ["Ga", 0.3333, 0.6667, 0.2183], ["Ga", 0.3333, 0.1667, 0.2183], ["Ga", 0.5, 0.5, 0.2183], ["Ga", 0.6667, 0.8333, 0.2183], ["Ga", 0.5, 0.0, 0.2183], ["Ga", 0.6667, 0.3333, 0.2183], ["Ga", 0.8333, 0.6667, 0.2183], ["Ga", 0.8333, 0.1667, 0.2183], ["N", 0.1667, 0.6667, 0.2317], ["N", 0.3333, 1.0, 0.2317], ["N", 0.1667, 0.1667, 0.2317], ["N", 0.3333, 0.5, 0.2317], ["N", 0.5, 0.8333, 0.2317], ["N", 0.5, 0.3333, 0.2317], ["N", 0.6667, 0.6667, 0.2317], ["N", 0.8333, 1.0, 0.2317], ["N", 0.6667, 0.1667, 0.2317], ["N", 0.8333, 0.5, 0.2317], ["N", 0.0, 0.8333, 0.2317], ["N", 1.0, 0.3333, 0.2317], ["H", 0.3333, 1.0, 0.2532], ["H", 0.1667, 0.1667, 0.2532], ["H", 0.3333, 0.5, 0.2532], ["H", 0.5, 0.8333, 0.2532], ["H", 0.6667, 0.6667, 0.2532], ["H", 0.6667, 0.1667, 0.2532], ["H", 0.8333, 0.5, 0.2532], ["H", 0.0, 0.8333, 0.2532], ["H", 1.0, 0.3333, 0.2532], ["O", 0.4629, 0.1678, 0.849], ["La", 0.0143, 0.3277, 0.6558], ["O", 0.8317, 0.9214, 0.7563], ["O", 0.6837, 0.8306, 0.9608], ["O", 0.4818, 0.9753, 0.6305], ["O", 0.5634, 0.1541, 0.7166], ["O", 0.3428, 0.1597, 0.6291], ["La", 0.6118, 0.3826, 0.8717], ["O", 0.2873, 0.4868, 0.6887], ["O", 0.7988, 0.6104, 0.9607], ["O", 0.0096, 0.5117, 0.6298], ["O", 0.9826, 0.0006, 0.6247], ["O", 0.3913, 0.9591, 0.7626], ["O", 0.3398, 0.6327, 0.6277], ["La", 0.812, 0.1056, 0.7182], ["Ti", 0.2547, 0.3314, 0.8911], ["Ti", 0.2415, 0.7987, 0.8788], ["La", 0.5665, 0.9269, 0.9385], ["La", 0.6976, 0.9371, 0.7971], ["O", 0.0039, 0.1298, 0.6827], ["O", 0.372, 0.9403, 0.9012], ["O", 0.0001, 0.5025, 0.9579], ["La", 0.7384, 0.3037, 0.9388], ["O", 0.5398, 0.2814, 0.9165], ["O", 0.2128, 0.65, 0.7453], ["La", 0.2272, 0.8716, 0.7235], ["O", 0.4604, 0.4927, 0.9616], ["Ti", 0.0084, 0.295, 0.7785], ["O", 0.3753, 0.7268, 0.9623], ["O", 0.2865, 0.3663, 0.853], ["O", 0.1826, 0.8507, 0.9576], ["O", 0.0282, 0.2354, 0.7447], ["O", 0.6448, 0.6162, 0.8689], ["O", 0.7542, 0.2778, 0.8541], ["La", 0.1342, 0.0139, 0.6566], ["La", 0.3533, 0.0158, 0.8137], ["O", 0.9216, 0.9063, 0.8211], ["O", 0.8937, 0.324, 0.6961], ["La", 0.9768, 0.5232, 0.725], ["O", 0.1694, 0.3785, 0.7979], ["La", 0.9781, 0.1168, 0.9325], ["O", 0.3645, 0.3956, 0.7477], ["O", 0.7133, 0.1207, 0.7609], ["O", 0.0889, 0.667, 0.6865], ["La", 0.7459, 0.3102, 0.8069], ["La", 0.8853, 0.6012, 0.6558], ["O", 0.3375, 0.814, 0.8461], ["La", 0.59, 0.046, 0.866], ["La", 0.4593, 0.655, 0.8642], ["O", 0.8991, 0.1661, 0.805], ["La", 0.2325, 0.5234, 0.9403], ["O", 0.1644, 0.0377, 0.73], ["O", 0.8261, 0.1573, 0.6303], ["O", 0.3094, 0.9664, 0.6784], ["O", 0.079, 0.7997, 0.8734], ["La", 0.5701, 0.391, 0.722], ["O", 0.135, 0.311, 0.9618], ["O", 0.993, 0.7494, 0.7416], ["La", 0.8196, 0.7756, 0.7161], ["O", 0.1258, 0.8193, 0.6282], ["La", 0.9691, 0.4051, 0.8748], ["O", 0.2325, 0.1426, 0.7998], ["O", 0.5812, 0.8039, 0.8997], ["La", 0.9337, 0.6864, 0.8325], ["Ti", 0.5511, 0.1191, 0.7538], ["O", 0.6, 0.6092, 0.7253], ["O", 0.0683, 0.0256, 0.9615], ["O", 0.7159, 0.134, 0.9081], ["O", 0.1061, 0.3429, 0.9041], ["O", 0.2023, 0.3353, 0.6288], ["La", 0.6314, 0.6349, 0.9321], ["O", 0.9463, 0.1052, 0.8726], ["O", 0.3933, 0.495, 0.9048], ["O", 0.1214, 0.8002, 0.8008], ["O", 0.6374, 0.738, 0.6249], ["O", 0.7864, 0.5328, 0.7005], ["La", 0.0726, 0.1547, 0.8339], ["O", 0.9027, 0.812, 0.6697], ["La", 0.1975, 0.6311, 0.7962], ["La", 0.2016, 0.2475, 0.7134], ["O", 0.7177, 0.4873, 0.8218], ["O", 0.5101, 0.0839, 0.9632], ["O", 0.4183, 0.3086, 0.6842], ["O", 0.8683, 0.8152, 0.915], ["O", 0.1896, 0.632, 0.8953], ["La", 0.9893, 0.7028, 0.9298], ["O", 0.5846, 0.0602, 0.8118], ["O", 0.8418, 0.4777, 0.9004], ["O", 0.2126, 0.1639, 0.9049], ["O", 0.9612, 0.4288, 0.7745], ["O", 0.4243, 0.6293, 0.7856], ["La", 0.2731, 0.7653, 0.653], ["O", 0.0202, 0.5316, 0.8323], ["O", 0.5542, 0.2726, 0.7699], ["O", 0.6901, 0.8936, 0.6964], ["La", 0.5153, 0.1662, 0.6588], ["La", 0.7752, 0.9329, 0.6511], ["La", 0.4098, 0.6245, 0.7353], ["O", 0.8092, 0.1474, 0.9612], ["La", 0.0383, 0.9409, 0.7736], ["O", 0.6714, 0.3785, 0.631], ["La", 0.391, 0.392, 0.7938], ["La", 0.8121, 0.8654, 0.8731], ["O", 0.6367, 0.8695, 0.8431], ["La", 0.3266, 0.084, 0.9341], ["La", 0.4073, 0.4853, 0.6513]]}, "structure_after_r2scan": {"lattice_angstrom": [[9.567, 5.524, 0.0], [-9.567, 5.524, 0.0], [0.0, 0.0, 47.59]], "sites_fractional": [["Ga", 0.0071, 0.5009, 0.5918], ["Ga", 0.1628, 0.8323, 0.5902], ["Ga", 0.9971, 0.0019, 0.5879], ["Ga", 0.1722, 0.3285, 0.5921], ["Ga", 0.3375, 0.6624, 0.5906], ["Ga", 0.3328, 0.161, 0.591], ["Ga", 0.5006, 0.4963, 0.5813], ["Ga", 0.6603, 0.8186, 0.59], ["Ga", 0.499, 0.9952, 0.5922], ["Ga", 0.6693, 0.338, 0.5939], ["Ga", 0.8349, 0.6663, 0.581], ["Ga", 0.8313, 0.1654, 0.5926], ["N", 0.1707, 0.6672, 0.577], ["N", 0.3327, 0.9954, 0.5765], ["N", 0.1697, 0.1653, 0.5758], ["N", 0.3335, 0.4963, 0.5753], ["N", 0.5007, 0.8301, 0.5765], ["N", 0.5013, 0.3293, 0.5765], ["N", 0.667, 0.6611, 0.5728], ["N", 0.8243, 0.9949, 0.5766], ["N", 0.6654, 0.1691, 0.5784], ["N", 0.8373, 0.4988, 0.5768], ["N", 0.9995, 0.8347, 0.5747], ["N", 0.0037, 0.3313, 0.5781], ["Ga", 0.1673, 0.6669, 0.536], ["Ga", 0.3339, 0.9993, 0.5359], ["Ga", 0.1681, 0.1677, 0.5354], ["Ga", 0.3306, 0.4995, 0.5343], ["Ga", 0.4998, 0.8337, 0.5358], ["Ga", 0.5002, 0.3298, 0.5349], ["Ga", 0.6666, 0.668, 0.5323], ["Ga", 0.8314, 0.0001, 0.5357], ["Ga", 0.6663, 0.1663, 0.5369], ["Ga", 0.8338, 0.4966, 0.5349], ["Ga", 0.0027, 0.836, 0.5338], ["Ga", 0.0004, 0.3323, 0.5366], ["N", 0.0, 0.5, 0.5215], ["N", 0.1667, 0.8333, 0.5215], ["N", 0.0, 0.0, 0.5215], ["N", 0.1667, 0.3333, 0.5215], ["N", 0.3333, 0.6667, 0.5215], ["N", 0.3333, 0.1667, 0.5215], ["N", 0.5, 0.5, 0.5215], ["N", 0.6667, 0.8333, 0.5215], ["N", 0.5, 0.0, 0.5215], ["N", 0.6667, 0.3333, 0.5215], ["N", 0.8333, 0.6667, 0.5215], ["N", 0.8333, 0.1667, 0.5215], ["Ga", 0.0, 0.5, 0.4804], ["Ga", 0.1667, 0.8333, 0.4804], ["Ga", 0.0, 0.0, 0.4804], ["Ga", 0.1667, 0.3333, 0.4804], ["Ga", 0.3333, 0.6667, 0.4804], ["Ga", 0.3333, 0.1667, 0.4804], ["Ga", 0.5, 0.5, 0.4804], ["Ga", 0.6667, 0.8333, 0.4804], ["Ga", 0.5, 0.0, 0.4804], ["Ga", 0.6667, 0.3333, 0.4804], ["Ga", 0.8333, 0.6667, 0.4804], ["Ga", 0.8333, 0.1667, 0.4804], ["N", 0.1667, 0.6667, 0.467], ["N", 0.3333, 1.0, 0.467], ["N", 0.1667, 0.1667, 0.467], ["N", 0.3333, 0.5, 0.467], ["N", 0.5, 0.8333, 0.467], ["N", 0.5, 0.3333, 0.467], ["N", 0.6667, 0.6667, 0.467], ["N", 0.8333, 1.0, 0.467], ["N", 0.6667, 0.1667, 0.467], ["N", 0.8333, 0.5, 0.467], ["N", 0.0, 0.8333, 0.467], ["N", 1.0, 0.3333, 0.467], ["Ga", 0.1667, 0.6667, 0.4259], ["Ga", 0.3333, 1.0, 0.4259], ["Ga", 0.1667, 0.1667, 0.4259], ["Ga", 0.3333, 0.5, 0.4259], ["Ga", 0.5, 0.8333, 0.4259], ["Ga", 0.5, 0.3333, 0.4259], ["Ga", 0.6667, 0.6667, 0.4259], ["Ga", 0.8333, 1.0, 0.4259], ["Ga", 0.6667, 0.1667, 0.4259], ["Ga", 0.8333, 0.5, 0.4259], ["Ga", 0.0, 0.8333, 0.4259], ["Ga", 1.0, 0.3333, 0.4259], ["N", 0.0, 0.5, 0.4124], ["N", 0.1667, 0.8333, 0.4124], ["N", 0.0, 0.0, 0.4124], ["N", 0.1667, 0.3333, 0.4124], ["N", 0.3333, 0.6667, 0.4124], ["N", 0.3333, 0.1667, 0.4124], ["N", 0.5, 0.5, 0.4124], ["N", 0.6667, 0.8333, 0.4124], ["N", 0.5, 0.0, 0.4124], ["N", 0.6667, 0.3333, 0.4124], ["N", 0.8333, 0.6667, 0.4124], ["N", 0.8333, 0.1667, 0.4124], ["Ga", 0.0, 0.5, 0.3713], ["Ga", 0.1667, 0.8333, 0.3713], ["Ga", 0.0, 0.0, 0.3713], ["Ga", 0.1667, 0.3333, 0.3713], ["Ga", 0.3333, 0.6667, 0.3713], ["Ga", 0.3333, 0.1667, 0.3713], ["Ga", 0.5, 0.5, 0.3713], ["Ga", 0.6667, 0.8333, 0.3713], ["Ga", 0.5, 0.0, 0.3713], ["Ga", 0.6667, 0.3333, 0.3713], ["Ga", 0.8333, 0.6667, 0.3713], ["Ga", 0.8333, 0.1667, 0.3713], ["N", 0.1667, 0.6667, 0.3578], ["N", 0.3333, 1.0, 0.3578], ["N", 0.1667, 0.1667, 0.3578], ["N", 0.3333, 0.5, 0.3578], ["N", 0.5, 0.8333, 0.3578], ["N", 0.5, 0.3333, 0.3578], ["N", 0.6667, 0.6667, 0.3578], ["N", 0.8333, 1.0, 0.3578], ["N", 0.6667, 0.1667, 0.3578], ["N", 0.8333, 0.5, 0.3578], ["N", 0.0, 0.8333, 0.3578], ["N", 1.0, 0.3333, 0.3578], ["H", 0.3333, 1.0, 0.3364], ["H", 0.1667, 0.1667, 0.3364], ["H", 0.3333, 0.5, 0.3364], ["H", 0.5, 0.8333, 0.3364], ["H", 0.6667, 0.6667, 0.3364], ["H", 0.6667, 0.1667, 0.3364], ["H", 0.8333, 0.5, 0.3364], ["H", 0.0, 0.8333, 0.3364], ["H", 1.0, 0.3333, 0.3364], ["Ga", 0.9957, 0.4997, 0.9987], ["Ga", 0.1646, 0.8311, 0.9961], ["Ga", 0.0058, 0.9993, 0.9971], ["Ga", 0.1645, 0.3353, 0.998], ["Ga", 0.3427, 0.6757, 0.9995], ["Ga", 0.3313, 0.168, 0.008], ["Ga", 0.4946, 0.4982, 0.9994], ["Ga", 0.6711, 0.8391, 0.9984], ["Ga", 0.4997, 0.0167, 0.0002], ["Ga", 0.6665, 0.3354, 0.0093], ["Ga", 0.8246, 0.6644, 0.9984], ["Ga", 0.8366, 0.1677, 0.9988], ["N", 0.1678, 0.6676, 0.0119], ["N", 0.3265, 0.9979, 0.0141], ["N", 0.1657, 0.17, 0.0136], ["N", 0.3311, 0.5022, 0.0133], ["N", 0.5059, 0.8483, 0.0125], ["N", 0.4989, 0.3338, 0.0157], ["N", 0.6614, 0.6675, 0.0132], ["N", 0.8402, 0.0024, 0.0125], ["N", 0.6708, 0.1704, 0.0149], ["N", 0.8326, 0.5037, 0.0142], ["N", 0.9976, 0.8291, 0.0118], ["N", 0.998, 0.3354, 0.0133], ["Ga", 0.1671, 0.667, 0.0532], ["Ga", 0.3316, 0.9968, 0.0552], ["Ga", 0.1633, 0.1671, 0.0549], ["Ga", 0.3321, 0.5001, 0.0539], ["Ga", 0.5013, 0.8348, 0.0537], ["Ga", 0.4994, 0.3351, 0.0568], ["Ga", 0.6664, 0.6674, 0.0538], ["Ga", 0.8344, 0.9999, 0.0534], ["Ga", 0.6679, 0.1647, 0.0557], ["Ga", 0.8368, 0.5037, 0.0553], ["Ga", 0.0001, 0.8331, 0.053], ["Ga", 0.9997, 0.3337, 0.0538], ["N", 0.0, 0.5, 0.068], ["N", 0.1667, 0.8333, 0.068], ["N", 0.0, 0.0, 0.068], ["N", 0.1667, 0.3333, 0.068], ["N", 0.3333, 0.6667, 0.068], ["N", 0.3333, 0.1667, 0.068], ["N", 0.5, 0.5, 0.068], ["N", 0.6667, 0.8333, 0.068], ["N", 0.5, 0.0, 0.068], ["N", 0.6667, 0.3333, 0.068], ["N", 0.8333, 0.6667, 0.068], ["N", 0.8333, 0.1667, 0.068], ["Ga", 0.0, 0.5, 0.1091], ["Ga", 0.1667, 0.8333, 0.1091], ["Ga", 0.0, 0.0, 0.1091], ["Ga", 0.1667, 0.3333, 0.1091], ["Ga", 0.3333, 0.6667, 0.1091], ["Ga", 0.3333, 0.1667, 0.1091], ["Ga", 0.5, 0.5, 0.1091], ["Ga", 0.6667, 0.8333, 0.1091], ["Ga", 0.5, 0.0, 0.1091], ["Ga", 0.6667, 0.3333, 0.1091], ["Ga", 0.8333, 0.6667, 0.1091], ["Ga", 0.8333, 0.1667, 0.1091], ["N", 0.1667, 0.6667, 0.1226], ["N", 0.3333, 1.0, 0.1226], ["N", 0.1667, 0.1667, 0.1226], ["N", 0.3333, 0.5, 0.1226], ["N", 0.5, 0.8333, 0.1226], ["N", 0.5, 0.3333, 0.1226], ["N", 0.6667, 0.6667, 0.1226], ["N", 0.8333, 1.0, 0.1226], ["N", 0.6667, 0.1667, 0.1226], ["N", 0.8333, 0.5, 0.1226], ["N", 0.0, 0.8333, 0.1226], ["N", 1.0, 0.3333, 0.1226], ["Ga", 0.1667, 0.6667, 0.1637], ["Ga", 0.3333, 1.0, 0.1637], ["Ga", 0.1667, 0.1667, 0.1637], ["Ga", 0.3333, 0.5, 0.1637], ["Ga", 0.5, 0.8333, 0.1637], ["Ga", 0.5, 0.3333, 0.1637], ["Ga", 0.6667, 0.6667, 0.1637], ["Ga", 0.8333, 1.0, 0.1637], ["Ga", 0.6667, 0.1667, 0.1637], ["Ga", 0.8333, 0.5, 0.1637], ["Ga", 0.0, 0.8333, 0.1637], ["Ga", 1.0, 0.3333, 0.1637], ["N", 0.0, 0.5, 0.1772], ["N", 0.1667, 0.8333, 0.1772], ["N", 0.0, 0.0, 0.1772], ["N", 0.1667, 0.3333, 0.1772], ["N", 0.3333, 0.6667, 0.1772], ["N", 0.3333, 0.1667, 0.1772], ["N", 0.5, 0.5, 0.1772], ["N", 0.6667, 0.8333, 0.1772], ["N", 0.5, 0.0, 0.1772], ["N", 0.6667, 0.3333, 0.1772], ["N", 0.8333, 0.6667, 0.1772], ["N", 0.8333, 0.1667, 0.1772], ["Ga", 0.0, 0.5, 0.2183], ["Ga", 0.1667, 0.8333, 0.2183], ["Ga", 0.0, 0.0, 0.2183], ["Ga", 0.1667, 0.3333, 0.2183], ["Ga", 0.3333, 0.6667, 0.2183], ["Ga", 0.3333, 0.1667, 0.2183], ["Ga", 0.5, 0.5, 0.2183], ["Ga", 0.6667, 0.8333, 0.2183], ["Ga", 0.5, 0.0, 0.2183], ["Ga", 0.6667, 0.3333, 0.2183], ["Ga", 0.8333, 0.6667, 0.2183], ["Ga", 0.8333, 0.1667, 0.2183], ["N", 0.1667, 0.6667, 0.2317], ["N", 0.3333, 1.0, 0.2317], ["N", 0.1667, 0.1667, 0.2317], ["N", 0.3333, 0.5, 0.2317], ["N", 0.5, 0.8333, 0.2317], ["N", 0.5, 0.3333, 0.2317], ["N", 0.6667, 0.6667, 0.2317], ["N", 0.8333, 1.0, 0.2317], ["N", 0.6667, 0.1667, 0.2317], ["N", 0.8333, 0.5, 0.2317], ["N", 0.0, 0.8333, 0.2317], ["N", 1.0, 0.3333, 0.2317], ["H", 0.3333, 1.0, 0.2532], ["H", 0.1667, 0.1667, 0.2532], ["H", 0.3333, 0.5, 0.2532], ["H", 0.5, 0.8333, 0.2532], ["H", 0.6667, 0.6667, 0.2532], ["H", 0.6667, 0.1667, 0.2532], ["H", 0.8333, 0.5, 0.2532], ["H", 0.0, 0.8333, 0.2532], ["H", 1.0, 0.3333, 0.2532], ["O", 0.4546, 0.185, 0.8466], ["La", 0.028, 0.3401, 0.658], ["O", 0.8087, 0.9049, 0.7552], ["O", 0.6755, 0.8403, 0.96], ["O", 0.4868, 0.977, 0.6305], ["O", 0.5659, 0.1648, 0.7155], ["O", 0.3459, 0.156, 0.6289], ["La", 0.6091, 0.3832, 0.8707], ["O", 0.2675, 0.4814, 0.6885], ["O", 0.7941, 0.6298, 0.9607], ["O", 0.0138, 0.5153, 0.6301], ["O", 0.9902, 0.0089, 0.6251], ["O", 0.3957, 0.9564, 0.7619], ["O", 0.3472, 0.6383, 0.6283], ["La", 0.8233, 0.1078, 0.7219], ["Ti", 0.2253, 0.3339, 0.8955], ["Ti", 0.2304, 0.8085, 0.8773], ["La", 0.5385, 0.9205, 0.9379], ["La", 0.6654, 0.9104, 0.7955], ["O", 0.0138, 0.1342, 0.6838], ["O", 0.3505, 0.9428, 0.9018], ["O", 0.971, 0.4981, 0.9604], ["La", 0.7334, 0.3064, 0.9379], ["O", 0.5288, 0.2829, 0.9157], ["O", 0.2157, 0.6563, 0.7439], ["La", 0.224, 0.8758, 0.724], ["O", 0.4808, 0.4511, 0.9633], ["Ti", 0.0297, 0.3072, 0.7822], ["O", 0.3749, 0.6928, 0.9615], ["O", 0.247, 0.3735, 0.8581], ["O", 0.1798, 0.8398, 0.9578], ["O", 0.0347, 0.2015, 0.7531], ["O", 0.5984, 0.5914, 0.8762], ["O", 0.7533, 0.2792, 0.8542], ["La", 0.1414, 0.0264, 0.6578], ["La", 0.356, 0.0279, 0.8123], ["O", 0.9147, 0.905, 0.8207], ["O", 0.9175, 0.3273, 0.7005], ["La", 0.9754, 0.5278, 0.7257], ["O", 0.202, 0.4207, 0.7967], ["La", 0.9352, 0.0842, 0.9294], ["O", 0.3893, 0.4166, 0.749], ["O", 0.7065, 0.1197, 0.7622], ["O", 0.0847, 0.6647, 0.6857], ["La", 0.7477, 0.3069, 0.8062], ["La", 0.8887, 0.6071, 0.6558], ["O", 0.3339, 0.8337, 0.8456], ["La", 0.5992, 0.0383, 0.8652], ["La", 0.42, 0.6451, 0.8666], ["O", 0.9208, 0.1944, 0.8102], ["La", 0.1783, 0.5274, 0.9394], ["O", 0.1841, 0.0562, 0.7322], ["O", 0.8338, 0.1665, 0.6311], ["O", 0.3108, 0.9661, 0.6786], ["O", 0.0608, 0.797, 0.872], ["La", 0.5631, 0.3901, 0.7205], ["O", 0.138, 0.3255, 0.9605], ["O", 0.9883, 0.7611, 0.7406], ["La", 0.8042, 0.7666, 0.7144], ["O", 0.124, 0.8205, 0.628], ["La", 0.9713, 0.4229, 0.8714], ["O", 0.2263, 0.155, 0.8023], ["O", 0.5568, 0.812, 0.8983], ["La", 0.9414, 0.6955, 0.8271], ["Ti", 0.5487, 0.1202, 0.7525], ["O", 0.5701, 0.5989, 0.7081], ["O", 0.0478, 0.0112, 0.9598], ["O", 0.6927, 0.1225, 0.91], ["O", 0.0635, 0.3295, 0.9051], ["O", 0.2094, 0.3386, 0.6299], ["La", 0.5969, 0.6261, 0.9332], ["O", 0.8956, 0.0674, 0.8736], ["O", 0.3554, 0.4981, 0.9104], ["O", 0.1294, 0.8203, 0.7976], ["O", 0.6505, 0.7464, 0.6254], ["O", 0.7847, 0.5302, 0.7008], ["La", 0.0594, 0.1379, 0.84], ["O", 0.9067, 0.8183, 0.6705], ["La", 0.2162, 0.6554, 0.7935], ["La", 0.2011, 0.2583, 0.7156], ["O", 0.7177, 0.4935, 0.8218], ["O", 0.5006, 0.089, 0.9644], ["O", 0.4027, 0.2985, 0.6845], ["O", 0.8486, 0.8267, 0.9143], ["O", 0.1957, 0.6393, 0.8909], ["La", 0.9731, 0.7265, 0.93], ["O", 0.5867, 0.0602, 0.814], ["O", 0.845, 0.4847, 0.9011], ["O", 0.1858, 0.158, 0.9038], ["O", 0.9611, 0.4201, 0.7725], ["O", 0.4549, 0.6872, 0.7825], ["La", 0.2696, 0.7656, 0.6527], ["O", 0.0298, 0.546, 0.8287], ["O", 0.5465, 0.2666, 0.7709], ["O", 0.6981, 0.91, 0.6967], ["La", 0.5162, 0.1641, 0.6591], ["La", 0.7837, 0.9443, 0.6516], ["La", 0.4187, 0.6379, 0.7347], ["O", 0.8063, 0.1532, 0.9612], ["La", 0.0316, 0.9622, 0.7717], ["O", 0.6723, 0.3792, 0.6314], ["La", 0.3954, 0.3839, 0.7953], ["La", 0.7827, 0.8279, 0.8693], ["O", 0.6097, 0.8359, 0.8412], ["La", 0.3242, 0.1008, 0.9325], ["La", 0.4158, 0.496, 0.656]]}, "definitions": "The barrier for holes is the channel's valence edge less the insulator's, and that for electrons is the insulator's conduction edge less the channel's. By our own rule, the glass's valence edge passes over one filled level for every 20 anions, which in oxides usually puts it 0.2 to 0.7 eV under the highest, and with nitrogen can put it further. Its conduction edge passes over up to as many empty levels that are spread over fewer than ten atoms.", "run_times": ["r²SCAN and HSE06 on the channel's crystal (4 atoms): 11 s on 16 vCPUs (Intel Xeon).", "melt, quench and vibrations of the glass with PET-MAD, 6 runs (92 atoms): 1,781 to 1,910 s each on 4 vCPUs (AMD EPYC).", "r²SCAN relaxation of the glass in the DFT code, 6 runs (92 atoms): 167 to 620 s each on 16 vCPUs (AMD EPYC).", "levels of the glass in the DFT code, once with HSE06 and twice with dielectric-dependent PBE0, 6 runs (92 atoms): 241 to 458 s each on 16 vCPUs (AMD EPYC, Intel Xeon).", "melt and quench of the insulator on the channel with PET-MAD, 10 runs (274 atoms): 964 to 1,993 s each on 16 vCPUs (AMD EPYC).", "r²SCAN relaxation of the stack in the DFT code, 10 runs (364 atoms): 532 to 1,155 s each on 16 vCPUs (AMD EPYC, Intel Xeon)."]}